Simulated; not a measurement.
{"formula": "RbPTeSe3", "space_group": "C2/m", "property": "orbital make-up of the electronic states", "method": {"name": "r²SCAN+rVV10, with Löwdin's projections of the states", "program": "our DFT code", "known_error": "In our tests on 61 crystals, our DFT code and VASP agreed within 0.05 eV on a centre and 1 point on a share nine times in ten, but another choice of orbitals often changes a share by 10 to 60% of itself, and typically moves a centre by 0.1 eV, or by 0.3 for an early metal's d and 0.7 for a metal's p."}, "notes": ["Our DFT code projects the states on free atoms' orbitals, made orthogonal by Löwdin's method, and our own script averages over energy, so counts and shares are approximate.", "A shell's centre is the mean energy of the middle 80% of its filled states, over all its element's atoms, and its marks are the means around their 10% and 90% points. Its count includes its share of the bonds, so a formally empty shell has one too.", "Energies are from the Fermi level, and states are counted down to −17 eV. A shell may have gaps between its marks, so its centre is a mean and needn't be a level. Weight in a distant band can pull a mark far out, and the centre too.", "Densities of states are of both spins, and are converged to about 5%, except beside narrow peaks and in dips. Those at the Fermi level are averaged over about 0.1 eV, so beside a steep edge they take in its tail.", "The empty d shell of Rb isn't projected on, though those of Ca, Sr and Ba are. So the other atoms' figures take in part of that weight, and can read up to about a fifth higher than they would beside one of those three.", "The rest of the states lies in shells that aren't named, such as most elements' outer s, or in no orbital, as between the atoms. Most metals' empty p shells aren't projected on, so their neighbours' counts and shares take in part of that weight.", "These states are calculated without spin–orbit coupling, which would split Rb 4p, Se 4p and Te 5p."], "structure": {"cell": {"a": 12.623, "b": 6.937, "c": 8.77, "beta": 114.37}, "sites": [["Rb", "4i", 0.1997, 0, 0.7655], ["P", "4i", 0.4835, 0, 0.3642], ["Te", "4g", 0, 0.2427, 0], ["Se", "4i", 0.3001, 0, 0.2142], ["Se", "8j", 0.0836, 0.2436, 0.3472]], "relaxed_in": "r²SCAN+rVV10", "starting_structure": "a calculated one from the Alexandria database"}, "values": {"filled_shells": {"Rb 4p": {"electrons_per_atom": 6.0, "centre_eV": -10.59, "lower_mark_eV": -10.7, "upper_mark_eV": -10.4}, "P 3p": {"electrons_per_atom": 3.0, "centre_eV": null, "lower_mark_eV": null, "upper_mark_eV": -3.0}, "Te 5s": {"electrons_per_atom": 1.9, "centre_eV": -10.63, "lower_mark_eV": -12.6, "upper_mark_eV": -6.1}, "Te 5p": {"electrons_per_atom": 4.0, "centre_eV": -2.27, "lower_mark_eV": -5.4, "upper_mark_eV": -0.4}, "Se 4p": {"electrons_per_atom": 4.5, "centre_eV": -2.45, "lower_mark_eV": -6.3, "upper_mark_eV": -0.7}}, "states_at_the_fermi_level_per_eV_per_atom": 0.3, "mean_states_per_eV_per_atom_in_ranges_from_the_fermi_level": {"−1.5 to 0 eV": 0.77, "−0.3 to 0 eV": 0.39, "0 to 0.3 eV": 0.19, "0 to 1.5 eV": 0.081}, "shares_at_the_fermi_level_percent": {"Te 5p": 49, "Se 4p": 47, "P 3p": 1, "Te 5s": 1, "the rest": 3}, "states_at_the_fermi_level_per_eV_per_atom_of_its_element": {"P 3p": 0.019, "Te 5s": 0.014, "Te 5p": 0.89, "Se 4p": 0.28}}, "ground_state": {"method": "r²SCAN+rVV10", "program": "our DFT code", "energy_above_hull_meV_per_atom": 20, "magnetic_order": "none"}, "repeats": [{"of": "the analysis of the shells", "report": ["Where the record gives no value, any figure that this repeat has for it isn't a value either.", "Our own script projected VASP's r²SCAN+rVV10 states of our DFT code's structure on free atoms' orbitals, made orthogonal by Löwdin's method, so counts and shares are approximate.", "Filled states per atom, of the shells that this analysis covers, with their centre, and in brackets their mean energies around the 10% and the 90% mark: Rb 4p, 6.0 electrons at −10.60 eV (−10.70 to −10.45); P 3p, 3.0 electrons at −6.65 eV (−13.37 to −2.98); Te 5s, 1.9 electrons at −10.64 eV (−12.57 to −6.21); Te 5p, 4.0 electrons at −2.27 eV (−5.41 to −0.37); Se 4p, 4.5 electrons at −2.46 eV (−6.32 to −0.72).", "Energies are from the Fermi level, and states are counted down to −17 eV. A shell may have gaps between its marks, and a little weight in a distant band can pull either one far out."]}, {"of": "the analysis of the Fermi level", "report": ["Where the record gives no value, any figure that this repeat has for it isn't a value either.", "Our own script projected VASP's r²SCAN+rVV10 states of our DFT code's structure on free atoms' orbitals, made orthogonal by Löwdin's method, so counts and shares are approximate.", "States at the Fermi level, per eV and per atom of each element: P 3p 0.021, Te 5s 0.015, Te 5p 0.968 and Se 4p 0.307. So the states there are 1% P 3p, 1% Te 5s, 49% Te 5p, 47% Se 4p and 3% in other orbitals.", "All the states, of both spins, per eV and atom: 0.329 at the Fermi level. Below it they average 0.386 over 0.3 eV and 0.775 over 1.5 eV, and above it 0.188 and 0.082.", "Within 1.5 eV of the Fermi level, and averaged over about 0.1 eV, that density is highest (1.13) at the lower end of that range. It is lowest (0.049) at +0.60 eV.", "The empty d shell of Rb isn't projected on, though those of Ca, Sr and Ba are. So the other atoms' figures take in part of that weight, and can read up to about a fifth higher than they would beside one of those three."]}], "notes_on_the_results": {"notes": ["Part of P 3p lies far down, among the s bands, which pull its lower mark down to −13.4 eV, and can pull its centre too, which comes out at −6.66 eV, so neither is given as a value.", "Within 1.5 eV of the Fermi level the density of states, per eV and atom and averaged over about 0.1 eV, is highest (1.13) at the lower end of that range. Within 1.5 eV of the Fermi level it is lowest (0.049) at +0.60 eV."]}, "run_times": {"this_property": ["Our DFT code, r²SCAN+rVV10 single point with density of states (12 atoms, 180 k-points, 1,296-point k-mesh for the density of states): 2.9 min on 16 vCPUs (Intel Xeon)."]}}